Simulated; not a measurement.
{"formula": "Cs2SnBr2F4", "space_group": "I4/mmm", "property": "electric field gradients and quadrupole couplings", "method": {"name": "r²SCAN+rVV10", "program": "dft", "known_error": "In our tests on 74 crystals, 83 quadrupole couplings of various elements lay typically 10% from the measured ones, and within 25% four times in five, though small ones can be far off."}, "notes": ["The gradients are for atoms at rest. Vzz is the tensor's principal value of largest size. A coupling is the size of eQVzz/h, for the isotope's tabulated quadrupole moment Q (Stone, IAEA, INDC(NDS)-0833, 2021).", "Spin–orbit coupling is left out, which can move the gradients at and beside Sn. In our tests it moved some heavy elements' by next to nothing, and Bi's in Bi₂Se₃ by over half.", "The remaining notes are on the crystal's structure and ground state.", "The gap of a halide in r²SCAN+rVV10 is typically 25 to 35% too narrow, by our tests.", "With spin–orbit coupling a gap in r²SCAN+rVV10 is usually too narrow, so it needn't be nearer the real one than the gap without."], "structure": {"cell": {"a": 7.182, "c": 8.587}, "sites": [["Cs", "4d", 0, 0.5, 0.25], ["Sn", "2a", 0, 0, 0], ["Br", "4e", 0, 0, 0.2986], ["F", "8h", 0.1959, 0.1959, 0]], "relaxed_in": "r²SCAN+rVV10", "starting_structure": "a calculated one from the Alexandria database"}, "values": {"sites": {"Cs": {"Vzz_1e21_V_per_m2": 7.13, "asymmetry": 0.0, "isotope": "133Cs", "quadrupole_coupling_size_MHz": 0.591, "highest_NQR_line_MHz": 0.127}, "Sn": {"Vzz_1e21_V_per_m2": 2.32, "asymmetry": 0.0}, "Br": {"Vzz_1e21_V_per_m2": 33.3, "asymmetry": 0.0, "Vzz_axis": "along c (towards a neighbouring Sn)", "isotope": "79Br", "quadrupole_coupling_size_MHz": 249, "highest_NQR_line_MHz": 124}, "F": {"Vzz_1e21_V_per_m2": 10.4, "asymmetry": 0.12}}}, "ground_state": {"method": "r²SCAN+rVV10", "program": "dft", "energy_above_hull_meV_per_atom": 45, "magnetic_order": "none"}, "notes_on_the_results": {"notes": ["By Löwdin's projections, Br's p orbital along the axis of Vzz holds 1.58 electrons, and the two across it 1.85 each on average. These counts move charge from anions to cations, so they compare only between sites with like neighbours, and to about 0.03 electron. In our tests such counts followed large changes of a gradient, but not always those of about 10%."]}, "run_times": {"this_property": ["r²SCAN+rVV10 single point with electric field gradients (9 atoms, 192 k-points): 16 s on 4 vCPUs (Intel Xeon).", "r²SCAN+rVV10 single point (9 atoms, 192 k-points): 22 s on 4 vCPUs (Intel Xeon).", "Together these used 2.5 vCPU-minutes."]}}